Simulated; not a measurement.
{"formula": "Ge3N4", "space_group": "Fd-3m", "property": "relaxed structure and ground state", "method": {"name": "revPBE", "program": "dft", "in_general": "The crystal is relaxed with density functional theory in a plane-wave PAW code, using revPBE, a GGA functional, with spin. DFT starts from a learned potential's guess (PET-MAD or PET-OMat) where that lies near the starting structure, and from the starting structure too where the guess goes far. A few collinear magnetic orders are tried wherever a moment survives, and the relaxation keeps the starting symmetry unless such an order lowers it. All this is at 0 K, for perfectly ordered crystals, without zero-point energy, spin–orbit coupling, a Hubbard U or long-range dispersion forces."}, "structure": {"origin_choice": 2, "cell": {"a": 8.352}, "sites": [["Ge", "8a", 0.125, 0.125, 0.125], ["Ge", "16d", 0.5, 0.5, 0.5], ["N", "32e", 0.2583, 0.2583, 0.2583]], "relaxed_in": "revPBE", "starting_structure": "a calculated one from the Materials Project", "before_relaxation": {"space_group": "Fd-3m", "origin_choice": 2, "cell": {"a": 8.312}, "sites": [["Ge", "8a", 0.125, 0.125, 0.125], ["Ge", "16d", 0.5, 0.5, 0.5], ["N", "32e", 0.2582, 0.2582, 0.2582]]}}, "values": {"volume_Å3_per_atom": 10.4, "density_g_per_cm3": 6.25, "formation_energy_eV_per_atom": 0.253, "band_gap_eV": 1.72, "least_direct_gap_eV": 1.72, "magnetic_order": "none"}, "notes_on_the_results": {"notes": ["Relaxed Ge₃N₄: space group Fd-3m, 14 atoms in the primitive cell, 10.40 Å³ per atom, 6.25 g/cm³", "Neighbours: Ge1 has 4 N at 1.93 Å [GeN₄ tetrahedron]. Ge2 has 6 N at 2.02 Å [GeN₆ octahedron, angles 86 to 94°]. N has 4 Ge (1 at 1.93 and 3 at 2.02 Å). The shortest Ge–Ge distance is 2.95 Å.", "Formation energy: 0.253 eV per atom, from Ge (space group Fd-3m) and N₂ molecules.", "Magnetism: no moments survive from a start with parallel spins.", "Band gap (revPBE): 1.72 eV, direct, at Γ. The valence bands are as high at a point near k = (0.56, 0.56, 0), to within 0.01 eV. Here k is in the reciprocal axes of the conventional cell."]}, "run_times": {"this_calculation": ["revPBE single point, 2 runs (14 atoms): 9 s (4×4×4 k-mesh, spin-polarised) and 9 s (7×7×7 k-mesh) on 4 vCPUs (AMD EPYC).", "revPBE relaxation (14 atoms, 4×4×4 k-mesh, 7 steps): 25 s on 4 vCPUs (AMD EPYC).", "revPBE single point with band energies, 2 runs (14 atoms, 4×4×4 k-mesh): 4 s (bands at 9 k-points) and 5 s (bands at 33 k-points) on 4 vCPUs (AMD EPYC).", "Together these used 3.5 vCPU-minutes."]}}